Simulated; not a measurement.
{"conductor": "Al (fcc)", "boundary": "Σ35 (513)[11-2] symmetric tilt boundary", "disorientation_deg": 34.0, "series": ["The resistance of grain boundaries in Al (fcc): symmetric tilt about [11-2]", "The resistance of the Σ35 (513)[11-2] symmetric tilt boundary in cubic conductors"], "method": "Landauer transmission at zero bias between two semi-infinite perfect crystals, from plane-wave PAW DFT in our DFT code, in r²SCAN, PBEsol and LAK (the meta-GGA of Lebeda, Aschebrock and Kümmel), all on one structure. The junction's potential comes from a slab of 74 atoms, with about 15 Å or more of each crystal, k-points that span 38 Å or more, a Gaussian smearing of 0.1 eV and no search for lower electronic states. Each crystal's potential comes from a bulk run of its own. The plane waves fade out smoothly around 300 eV in r²SCAN, 300 eV in PBEsol and 570 eV in LAK. The conductance per area, G, is averaged over the electrons' energies at 300 K, with the atoms at rest, and is summed over 1,613 inequivalent k-points in r²SCAN, which the program refined. With G₁ and G₂ the perfect crystals' ballistic conductances, the specific resistance is 1/G − (1/G₁ + 1/G₂)/2, a formula that takes the arriving electrons' directions to be randomised. 1 fΩ m² is 10⁻¹⁵ Ω m². In r²SCAN, PBEsol and LAK we left out the program's second self-consistent run, at 300 K and on refined k-points.", "structure_found_by": "The clean boundary is flat, ordered and at 0 K. 3,549 trials on interatomic potentials, ranked by the learned potential PET-MAD, proposed its forms. r²SCAN relaxed the best in a periodic bicrystal, whose boundaries are about 15 Å apart, and this is the lowest that ended soundly, or the simplest that ties with it. It was then set between two perfect crystals at r²SCAN's lattice, which were held at the offset of that bicrystal's grains, and r²SCAN relaxed the 21 Å between them again, in a slab with about 7 Å or more of each.", "tests": "On 15 ordered grain boundaries in 11 conductors, 25 Å of each crystal in the slab changed the resistance by at most 0.5%. Relaxing a region about 10 Å thicker around each of those boundaries changed its resistance by at most 2%. As a second code, SIESTA with TBtrans repeated 200 of our smaller ordered boundaries in PBEsol, on the same structures and by the same formula. Of those, 95 had a guest, and 183 were drawn at random. It gave no result on 2 more. Our DFT code's whole resistance differed from SIESTA's by a median 1.3%, and by at most 20%.", "lab_check": "This method missed its lab check. As a share of what measured polycrystals show for each boundary crossed, which is itself uncertain by up to twofold, the median resistance of clean coincidence boundaries was about 90% in Al, 20% in Cu and 20% in Ni. Against less certain measurements it was about 50% in Au and 80% in Mo. Aluminium's coherent twin resisted 9 times as much as in its one measurement, in each of two programs. Earlier studies by this method missed too, as real boundaries in bulk metals resisted more than the calculated ones.", "results": {"r²SCAN": {"specific_resistance_fOhm_m2": 0.346, "conductance_per_fOhm_m2": 0.9434, "perfect_crystal's_ballistic_conductance_per_fOhm_m2": 1.4, "percent_of_channels_reflected": 32.7, "program's_estimate_of_the_k_sum's_error_in_the_conductance_percent": 0.6}, "PBEsol": {"specific_resistance_fOhm_m2": 0.313, "conductance_per_fOhm_m2": 1.012, "perfect_crystal's_ballistic_conductance_per_fOhm_m2": 1.48, "percent_of_channels_reflected": 31.7, "program's_estimate_of_the_k_sum's_error_in_the_conductance_percent": 0.6}, "LAK": {"specific_resistance_fOhm_m2": 0.353, "conductance_per_fOhm_m2": 0.9252, "perfect_crystal's_ballistic_conductance_per_fOhm_m2": 1.37, "percent_of_channels_reflected": 32.6, "program's_estimate_of_the_k_sum's_error_in_the_conductance_percent": 0.6}}, "range_across_methods_as_percent_of_their_mean": 11.8, "resistivity_that_one_such_boundary_across_a_line_every_10_nm_would_add_uOhm_cm": {"r²SCAN": 3.46, "PBEsol": 3.13, "LAK": 3.53}, "copper_calculated_likewise": {"boundary": "Σ35 (513)[11-2] symmetric tilt boundary", "specific_resistance_fOhm_m2": {"r²SCAN": 0.105, "PBEsol": 0.104, "LAK": 0.108}, "this_boundary's_over_that": {"r²SCAN": 3.3, "PBEsol": 3.0, "LAK": 3.3}}, "the_boundary": {"about": "In r²SCAN, for the clean boundary in the periodic bicrystal. A bond joins atoms within 3.41 Å. An atom is disturbed if its neighbours lie, as a root mean square, over a tenth of the shortest bond from their places in either grain.", "lattice_constants_A": [3.995, 3.995, 3.995], "energy_J_m2": 0.581, "excess_volume_A3_per_A2": 0.39, "repeat's_area_A2": 23.6, "the_boundary's_plane_is": "a mirror", "disturbed_atoms_per_nm2": 25.4, "net_bonds_missing_per_nm2": 8.5, "shortest_distances_A": {"bicrystal": {"Al–Al": 2.63}, "bulk": {"Al–Al": 2.82}}}, "its_electrons": {"method": "r²SCAN", "percent_reflected_at_0.15_eV_below_the_Fermi_level_at_it_and_0.15_eV_above": [31, 33, 33]}, "structure": {"repeat_in_the_plane_A": [[4.8924, 0.0, 0.0], [-0.8154, 4.824, 0.0]], "lower_crystal": {"fills_the_heights_below_A": 4.919, "vectors_A": [[0.8154, -4.824, 0.0], [4.8924, 0.0, 0.0], [2.4462, -1.2405, 0.6752]], "atoms_A": [["Al", 3.262, 3.032, 7.282]]}, "atoms_between_A": [["Al", 1.62, 1.932, 5.27], ["Al", 4.062, 0.703, 5.939], ["Al", 0.789, 4.285, 6.618], ["Al", 3.231, 3.055, 7.285], ["Al", 0.775, 1.811, 7.976], ["Al", 3.224, 0.575, 8.628], ["Al", -0.052, 4.161, 9.339], ["Al", 2.406, 2.92, 9.972], ["Al", -0.054, 1.681, 10.701], ["Al", 2.41, 0.445, 11.314], ["Al", 4.004, 4.02, 12.071], ["Al", 1.612, 2.8, 12.668], ["Al", 3.988, 1.563, 13.483], ["Al", 1.588, 0.305, 13.929], ["Al", 3.268, 4.052, 15.24], ["Al", 0.863, 2.668, 15.24], ["Al", 1.588, 0.305, 16.552], ["Al", 3.988, 1.563, 16.997], ["Al", 1.612, 2.8, 17.813], ["Al", 4.004, 4.02, 18.409], ["Al", 2.41, 0.445, 19.166], ["Al", -0.054, 1.681, 19.779], ["Al", 2.406, 2.92, 20.508], ["Al", -0.052, 4.161, 21.142], ["Al", 3.224, 0.575, 21.852], ["Al", 0.775, 1.811, 22.504], ["Al", 3.231, 3.055, 23.195], ["Al", 0.789, 4.285, 23.862], ["Al", 4.062, 0.703, 24.541], ["Al", 1.62, 1.932, 25.21]], "upper_crystal": {"fills_the_heights_above_A": 25.561, "vectors_A": [[-0.8154, 4.824, 0.0], [-4.8924, 0.0, 0.0], [-2.4462, 1.2405, 0.6752]], "atoms_A": [["Al", 0.815, 1.792, 22.523]]}}, "run_times": ["r²SCAN relaxation between two leads, in our DFT code (50 atoms): 48 s on 16 vCPUs (AMD EPYC 9755).", "r²SCAN transmission in our DFT code (74 atoms): 1,123 s on 16 vCPUs (AMD EPYC 9755).", "PBEsol transmission in our DFT code (74 atoms): 535 s on 16 vCPUs (Intel Xeon 6975P-C).", "LAK transmission in our DFT code (74 atoms): 476 s on 16 vCPUs (AMD EPYC 9R45)."]}